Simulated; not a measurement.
{"formula": "MgZnMnF6", "space_group": "P-31c", "property": "magnetocrystalline anisotropy and orbital moments", "method": {"name": "r²SCAN with spin–orbit coupling, by second variation with a local stand-in for r²SCAN's exchange–correlation kernel in the spins' response", "program": "dft", "known_error": "On insulators with first-row d³ or high-spin d⁵ ions in our tests, it missed the measured anisotropy by up to 0.35 meV per magnetic atom."}, "notes": ["These values belong to the calculated collinear order, which may well not be the real one, and another order would have others.", "In the calculated order, spins are opposed in all of the Mn–Mn pairs at 4.57 Å and in none at 5.16 Å. The real crystal's pattern can be another.", "Spin–orbit coupling is added to the collinear state by second variation. In r²SCAN the spin moments within atomic spheres are Mn ±4.30 μB. This calculation leaves out the U, so its moments and gap differ from the ground state's. Without spin–orbit coupling, and on a rough k-mesh, the gap is about 3.4 eV.", "The finest k-mesh has 384 points, with 121 empty bands and a smearing of 0.05 eV.", "The anisotropy is for 0 K, and includes the dipolar energy.", "The remaining notes are on the crystal's structure and ground state.", "In our tests on five chlorides and bromides, the gap in r²SCAN with a U was up to 1.5 eV too narrow. We have tested no fluoride, whose gap may be several eV too narrow.", "r²SCAN+U can choose the wrong magnetic order, or give one to a crystal that really has none."], "caution": "Some of these results are doubtful; see the notes after them.", "structure": {"cell": {"a": 5.161, "c": 9.139}, "sites": [["Mg", "2c", "1/3", "2/3", 0.25], ["Zn", "2d", "2/3", "1/3", 0.25], ["Mn", "2b", 0, 0, 0], ["F", "12i", 0.0067, 0.3462, 0.1329]], "relaxed_in": "r²SCAN+U (U = 1.7 eV on Mn)", "starting_structure": "a calculated one from the Alexandria database"}, "values": {"anisotropy_constant_MJ_per_m3": -0.14, "anisotropy_energy_meV_per_magnetic_atom": -0.093, "easy_plane_at_right_angles_to": "c", "direction_is_clear_of_the_known_error": false}, "ground_state": {"method": "r²SCAN+U", "program": "dft", "energy_above_hull_meV_per_atom": 19, "magnetic_order": "antiferromagnetic", "kind_of_order_is_decided_in_this_method": false}, "notes_on_the_results": {"notes": ["The spins come out lying in the plane at right angles to c. Along c they cost 0.093 meV per magnetic atom more, so K = −0.142 MJ/m³. In our tests on insulators semilocal functionals have missed by as much as this K, so which direction is easiest is in some doubt.", "In meV per magnetic atom, the energy along [1 −1 0] less that along c is made of −0.006 from spin–orbit coupling in second variation and −0.087 from the dipolar fields of every atom's moment, an anion's too (without a sample's shape). Half the change in each element's spin–orbit energy is Mg +0.000, Zn −0.001, Mn −0.005, F −0.001. That splits what two elements cause together equally between them, and would add up to the first part if second order were exact.", "Orbital moments within atomic spheres are all under 0.002 μB.", "The remaining notes are on the crystal's structure and ground state.", "The magnetic order is undecided, since the lowest states are too close to rank with confidence.", "The gap depends on the order: in r²SCAN+U and on the same k-points, another state, with a net moment of 5.0 μB per formula unit, has a gap that is 0.37 eV narrower."]}, "run_times": {"this_property": ["r²SCAN single point with force-theorem magnetic anisotropy (18 atoms, 48 k-points, spin-polarised): 51 s on 4 vCPUs (AMD EPYC).", "r²SCAN single point with force-theorem magnetic anisotropy (18 atoms, 48 k-points, 384-point k-mesh for the non-self-consistent bands, spin-polarised): 57 s on 16 vCPUs (AMD EPYC).", "pymatgen, Ewald sums of magnetic dipoles: 1 s on 4 vCPUs (Intel Xeon).", "Together these used 19 vCPU-minutes."]}}